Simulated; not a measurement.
{"formula": "Mg3Rh5Si6", "space_group": "Pmmn", "property": "relaxed structure and formation energy", "method": {"name": "r²SCAN", "program": "dft", "known_error": "On alloys and other crystals with few anions or none in our tests, it missed measured formation enthalpies by 0.05 eV per atom and volumes by 1.5% on average. Its competing phases and elements may have used any of our builds. Put on one zero, their energies agreed within 0.13 meV per atom in nine of ten, but about one magnetic run in fifty ended in another state."}, "notes": ["DFT took every step of the relaxation. No distortion of lower symmetry was looked for, except any that an order of spins or orbitals brings, so the crystal may be unstable against one.", "The hull is built from a list of measured and predicted phases of these elements, in the same method. Most of those were relaxed by a learned potential and then loosely by DFT, which in a few left the potential's cell as it was.", "In our tests the cohesive energies of 22 transition metals missed by 0.4 eV per atom on average, and a compound carries its elements' errors in proportion.", "The states at the Fermi level are averaged over about 0.1 eV.", "A label such as Mg1 counts that element's sites, in the structure's order.", "The formation energy is relative to hcp Mg, fcc Rh and diamond Si.", "Our list of phases has no other structure of this formula, so none was compared."], "caution": "Some of these results are doubtful; see the notes after them.", "structure": {"origin_choice": 2, "cell": {"a": 3.78, "b": 11.859, "c": 9.322}, "sites": [["Mg", "2a", 0.25, 0.25, 0.1941], ["Mg", "4e", 0.25, 0.5534, 0.2567], ["Rh", "2a", 0.25, 0.25, 0.6633], ["Rh", "4e", 0.25, 0.133, 0.9302], ["Rh", "4e", 0.25, 0.5932, 0.6534], ["Si", "2b", 0.25, 0.75, 0.1177], ["Si", "2b", 0.25, 0.75, 0.4938], ["Si", "4e", 0.25, 0.0859, 0.5058], ["Si", "4e", 0.25, 0.5672, 0.9265]], "relaxed_in": "r²SCAN", "before_relaxation": {"source": "a calculated one from the Alexandria database", "space_group": "Pmmn", "origin_choice": 2, "cell": {"a": 3.78, "b": 11.983, "c": 9.42}, "sites": [["Mg", "2a", 0.25, 0.25, 0.1948], ["Mg", "4e", 0.25, 0.5541, 0.2564], ["Rh", "2a", 0.25, 0.25, 0.6638], ["Rh", "4e", 0.25, 0.1327, 0.9306], ["Rh", "4e", 0.25, 0.5933, 0.654], ["Si", "2b", 0.25, 0.75, 0.1162], ["Si", "2b", 0.25, 0.75, 0.4953], ["Si", "4e", 0.25, 0.0855, 0.5073], ["Si", "4e", 0.25, 0.5677, 0.9248]]}}, "values": {"formation_energy_eV_per_atom": -0.634, "energy_above_hull_meV_per_atom": 92, "cohesive_energy_eV_per_atom": 4.94, "band_gap_eV": 0.0, "states_at_fermi_level_per_eV_per_atom": 0.23, "unenhanced_sommerfeld_coefficient_mJ_per_K2_per_mol_of_atoms": 0.54, "density_g_per_cm3": 6.01, "volume_Å3_per_atom": 14.92, "magnetic_order": "none", "dimensions_of_bonding": 3, "is_polar": false, "nearest_neighbours_Å": {"Rh–Si": 2.37, "Mg–Si": 2.67, "Mg–Rh": 2.7}, "neighbours": {"Mg1": "6 Rh (2 at 2.82 and 4 at 3.01 Å) and 4 Si at 3.09 Å [6 more Si at 3.47 to 3.50 Å]", "Mg2": "8 Si at 2.67 to 3.21 Å and 6 Rh (2 at 2.70, 2 at 2.74 and 2 at 3.09 Å)", "Rh1": "6 Si (2 at 2.39, 2 at 2.44 and 2 at 2.78 Å), 2 Rh at 2.85 Å and 4 Mg at 3.09 Å", "Rh2": "5 Si (1 at 2.37, 2 at 2.39 and 2 at 2.44 Å), 3 Mg (2 at 2.74 and 1 at 2.82 Å) and 2 Rh at 2.78 and 2.85 Å", "Rh3": "5 Si at 2.38 to 2.57 Å and 4 Mg (2 at 2.70 and 2 at 3.01 Å)", "Si1": "6 Rh (4 at 2.39 and 2 at 2.78 Å), 2 Mg at 2.67 Å and 2 Si at 2.81 Å", "Si2": "4 Rh (2 at 2.38 and 2 at 2.39 Å), 4 Si at 2.71 Å and 2 Mg at 3.21 Å [2 more Mg at 3.47 Å]", "Si3": "4 Rh (2 at 2.40, 1 at 2.44 and 1 at 2.53 Å), 4 Si (2 at 2.71 and 2 at 2.78 Å) and 3 Mg (1 at 2.85 and 2 at 2.94 Å) [1 more Mg at 3.50 Å]", "Si4": "4 Rh (1 at 2.37, 2 at 2.44 and 1 at 2.57 Å), 3 Si (1 at 2.81 and 2 at 2.83 Å) and 5 Mg (2 at 2.92, 1 at 3.08 and 2 at 3.09 Å)"}, "shortest_distances_of_other_pairs_Å": {"Mg–Mg": 3.64}, "lowest_mixture_of_other_formulas": [{"formula": "MgRhSi", "space_group": "Pnma", "share_of_atoms": 0.643, "formation_energy_eV_per_atom": -0.745, "structure_is_from": "OQMD"}, {"formula": "Rh3Si4", "space_group": "Pnma", "share_of_atoms": 0.333, "formation_energy_eV_per_atom": -0.739, "structure_is_from": "the Materials Project"}, {"formula": "Si", "share_of_atoms": 0.024}], "energy_above_that_mixture_meV_per_atom": 92, "lower_form_from_a_second_start": {"space_group": "Pmmn", "origin_choice": 2, "cell": {"a": 3.784, "b": 10.964, "c": 9.786}, "sites": [["Mg", "2a", 0.25, 0.25, 0.2387], ["Mg", "4e", 0.25, 0.5469, 0.2494], ["Rh", "2a", 0.25, 0.25, 0.7135], ["Rh", "4e", 0.25, 0.1131, 0.9728], ["Rh", "4e", 0.25, 0.6099, 0.6279], ["Si", "2b", 0.25, 0.75, 0.0896], ["Si", "2b", 0.25, 0.75, 0.4412], ["Si", "4e", 0.25, 0.089, 0.5258], ["Si", "4e", 0.25, 0.5893, 0.8762]]}}, "notes_on_the_results": {"notes": ["Started from a learned potential's guess instead, DFT relaxes the crystal into another form, with space group Pmmn and 14.50 Å³ per atom, which is 6 meV per atom lower, and which the energy above the hull doesn't count.", "Neighbours in that form: Mg1 has 6 Rh (4 at 2.76 and 2 at 3.00 Å), 6 Si (4 at 2.82 and 2 at 3.32 Å) and 2 Mg at 3.26 Å [4 more Si at 3.66 to 3.73 Å]. Mg2 has 7 Si at 2.71 to 3.09 Å, 7 Rh at 2.82 to 3.23 Å and 1 Mg at 3.26 Å [1 more Si at 3.68 Å]. Rh1 has 6 Si (2 at 2.42, 2 at 2.55 and 2 at 2.70 Å), 4 Mg at 2.94 Å and 2 Rh at 2.95 Å. Rh2 has 5 Si (3 at 2.41 and 2 at 2.49 Å), 4 Rh (1 at 2.95, 1 at 3.00 and 2 at 3.16 Å) and 4 Mg (2 at 2.97, 1 at 3.00 and 1 at 3.23 Å). Rh3 has 5 Si at 2.39 to 2.44 Å, 4 Mg (2 at 2.76 and 2 at 2.82 Å) and 1 Rh at 3.07 Å. Si1 has 6 Rh (4 at 2.49 and 2 at 2.70 Å), 2 Mg at 2.72 Å and 2 Si at 2.73 Å. Si2 has 4 Rh (2 at 2.39 and 2 at 2.42 Å), 4 Si at 2.61 Å and 2 Mg at 2.91 Å. Si3 has 4 Rh (1 at 2.40, 2 at 2.43 and 1 at 2.55 Å), 4 Si (2 at 2.61 and 2 at 2.77 Å) and 4 Mg (2 at 2.94, 1 at 3.09 and 1 at 3.32 Å). Si4 has 4 Rh (3 at 2.41 and 1 at 2.44 Å), 4 Mg (2 at 2.71 and 2 at 2.82 Å) and 1 Si at 2.73 Å.", "The other values and the later notes are of the crystal, and not of that form.", "No lower state came from starting with parallel spins."]}, "run_times": {"relaxation_and_ground_state": ["The learned potential PET-MAD, first guess at the structure, which DFT may not use (28 atoms): 18 s on 4 vCPUs (AMD EPYC).", "r²SCAN single point, 2 runs (28 atoms, spin-polarised): 33 s (20 k-points) and 45 s (24 k-points) on 4 vCPUs (Intel Xeon).", "r²SCAN single point, 17 runs: from 9 s (28 atoms, 84 k-points, light settings) to 1.8 min (56 atoms, 48 k-points, spin-polarised, light settings) on 16 vCPUs, summing to 9.2 min.", "r²SCAN relaxation, 5 runs (28 atoms): from 15 s (40 k-points, 5 steps) to 2.2 min (240 k-points, 7 steps) on 16 vCPUs (Intel Xeon), summing to 4.2 min.", "r²SCAN single point with band energies (28 atoms, 126 k-points, bands at 117 k-points): 51 s on 16 vCPUs (Intel Xeon).", "Together these used 3.9 vCPU-hours."]}}